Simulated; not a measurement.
{"formula": "CaSnO3", "space_group": "R-3c", "property": "Mössbauer parameters", "of": {"nucleus": "119Sn"}, "method": {"name": "r²SCAN", "program": "dft", "known_error": "In our tests its isomer shifts missed 27 measured ones by 0.12 mm/s on average, and its splittings were typically a quarter off, and too large for tin(II)."}, "notes": ["The parameters are for atoms at rest. Velocities are for the γ ray of 23.87 keV. The splitting has the sign of eQVzz, for the excited level's tabulated quadrupole moment Q of −132 mb (Stone, IAEA, INDC(NDS)-0833, 2021).", "The isomer shift is against CaSnO₃ or SnO₂, from the density at the nucleus by a straight line that is fitted to the measured shifts of 27 sites. How well it ranks similar crystals hasn't been tested.", "Spin–orbit coupling is left out, which can move the gradients at and beside Sn. In our tests it moved some heavy elements' by next to nothing, and Bi's in Bi₂Se₃ by over half.", "The remaining notes are on the crystal's structure and ground state.", "The gap in r²SCAN is typically 20 to 30% too narrow, by our tests."], "values": {"sites": {"Sn": {"isomer_shift_mm_per_s": 0.02, "quadrupole_splitting_mm_per_s": -0.16, "Vzz_1e21_V_per_m2": 1.95, "asymmetry": 0, "Vzz_axis": "along c"}}}, "structure": {"cell": {"a": 5.639, "c": 13.65}, "sites": [["Ca", "6a", 0, 0, 0.25], ["Sn", "6b", 0, 0, 0], ["O", "18e", 0.4081, 0, 0.25]], "relaxed_in": "r²SCAN", "starting_structure": "a calculated one from the Open Quantum Materials Database"}, "ground_state": {"method": "r²SCAN", "program": "dft", "energy_above_hull_meV_per_atom": 35, "magnetic_order": "none"}, "notes_on_the_results": {"notes": ["By Löwdin's projections, Sn's valence shell holds 0.77 s and 1.52 p electrons, of which the p orbital along the axis of Vzz holds 0.51 electrons, and the two across it 0.50 each on average. These counts move charge from anions to cations, so they compare only between sites with like neighbours, and to about 0.03 electron. In our tests an imbalance of under 0.2 electron followed the gradient poorly. In a few test crystals an s electron was worth about +3.6 mm/s of shift, and a p electron −0.4.", "The remaining notes are on the crystal's structure and ground state.", "The crystal lies 35 meV per atom above another structure of this formula, a measured one (COD 9015404) in space group Pnma."]}, "run_times": {"this_property": ["r²SCAN single point with electric field gradients (10 atoms, 7×7×7 k-mesh): 8 s on 4 vCPUs (AMD EPYC).", "r²SCAN single point (10 atoms, 7×7×7 k-mesh): 10 s on 4 vCPUs (AMD EPYC).", "Together these used 72 vCPU-seconds."]}}